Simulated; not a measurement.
{"material": "amorphous Ba₀.₇Sr₀.₃O₁ on 4H-SiC", "family": "amorphous insulators on GaN and silicon carbide", "design": {"channel": "4H-SiC", "host": "Ba", "guest": "Sr", "share": 0.3, "nitrogen": 0}, "what": "one periodic stack of partly crystallised Ba₀.₇Sr₀.₃O₁ and 4H-SiC(0001), with two interfaces", "formula": "Ba30Sr13C120H24O55Si120", "method": "Quenched from the melt with the learned potential PET-MAD, and partly relaxed in r²SCAN with the channel's inner planes held. The barriers use this stack's line-up, HSE06 edges for the channel, and dielectric-dependent PBE0 edges for the vibrating glass. The channel is two mirrored halves, whose backs are capped with hydrogen and face each other across a gap.", "check_against_measurements": {"summary": "Barriers for holes were compared with 18 photoemission values from three groups, mostly of simple oxides on GaN. A change of insulator within one group's values was 0.63 eV off, against 1.03 eV for predicting no change, but among the metal oxides alone it was hardly better than predicting no change. Barriers for electrons failed the same check (1.6 eV off, no better than no change), and oxynitrides, the interface's own dipole and the other properties are unchecked.", "properties": {"barrier for holes": {"bar": "missed, with an error in a change of 0.63 eV, where 0.5 was allowed and predicting no change gives 1.03", "least_change_taken_as_resolved": "0.65 eV"}}, "failed": {"barrier for electrons": "an error in a change of 1.63 eV, against a bar of 0.50 and 1.60 for predicting no change"}}, "known_limit": "Against 12 measured cases on GaN and SiC, ten of this method's conduction edges were within about 0.8 eV, as often high as low. MgO's was about 3 eV too low, and that of an oxide of Al and Ti 1.5 eV too high. So a change in the barrier for electrons between insulators was no better than predicting none.", "caveats": ["By our own rule, a cell is partly crystallised if its cations' strongest Bragg peak is over half a perfect crystal's. Glassy ones have 0.15 to 0.4 of it, and some lie between.", "The hybrid's gaps of these glasses can miss those of real films by about 2 eV either way. Silica's is 9.9 eV against a measured 8.9 (Afanas'ev and Stesmans, 2000), and MgO's barriers on GaN are 2.3 eV for holes and 0.1 for electrons, against a measured 1.2 and 2.8 (Supardan and colleagues, 2019)."], "quench_ps": 13.8, "partly_crystallised": true, "strongest_bragg_peak_of_the_cations": 0.529, "barriers_ev": {"electrons": -0.572, "holes": 1.061}, "r2scan_gap_at_one_k_point_ev": 1.561, "largest_force_left_ev_angstrom": 0.09, "structure_from_learned_potential": {"lattice_angstrom": [[9.228, 5.328, 0.0], [-9.228, 5.328, 0.0], [0.0, 0.0, 53.249]], "sites_fractional": [["Si", 0.9954, 0.4986, 0.5172], ["Si", 0.1704, 0.8441, 0.5157], ["Si", 0.0009, 0.0018, 0.5158], ["Si", 0.1736, 0.3405, 0.517], ["Si", 0.3284, 0.6726, 0.5166], ["Si", 0.3352, 0.171, 0.5061], ["Si", 0.5037, 0.5016, 0.5164], ["Si", 0.6655, 0.8324, 0.5165], ["Si", 0.5037, 0.0014, 0.5063], ["Si", 0.658, 0.3225, 0.5162], ["Si", 0.8351, 0.668, 0.5172], ["Si", 0.8337, 0.1631, 0.5161], ["C", 0.1625, 0.6701, 0.504], ["C", 0.3372, 0.0037, 0.5012], ["C", 0.1673, 0.1697, 0.5029], ["C", 0.337, 0.5066, 0.5043], ["C", 0.4988, 0.8322, 0.5027], ["C", 0.502, 0.3362, 0.5021], ["C", 0.6683, 0.6678, 0.5039], ["C", 0.8329, 0.9983, 0.5034], ["C", 0.6704, 0.1674, 0.5019], ["C", 0.827, 0.4951, 0.5047], ["C", 0.0011, 0.8356, 0.5036], ["C", 0.0018, 0.3334, 0.5045], ["Si", 0.1647, 0.6662, 0.4683], ["Si", 0.3329, 0.9994, 0.4655], ["Si", 0.1656, 0.1675, 0.4668], ["Si", 0.3336, 0.5017, 0.4684], ["Si", 0.5, 0.8318, 0.4668], ["Si", 0.5017, 0.3356, 0.4665], ["Si", 0.6675, 0.6673, 0.4683], ["Si", 0.8333, 0.999, 0.468], ["Si", 0.669, 0.1681, 0.4665], ["Si", 0.8324, 0.4995, 0.4686], ["Si", 0.9988, 0.8324, 0.4681], ["Si", 0.0008, 0.3339, 0.4685], ["C", 0.1667, 0.5, 0.4556], ["C", 0.3333, 0.8333, 0.4556], ["C", 0.1667, 1.0, 0.4556], ["C", 0.3333, 0.3333, 0.4556], ["C", 0.5, 0.6667, 0.4556], ["C", 0.5, 0.1667, 0.4556], ["C", 0.6667, 0.5, 0.4556], ["C", 0.8333, 0.8333, 0.4556], ["C", 0.6667, 1.0, 0.4556], ["C", 0.8333, 0.3333, 0.4556], ["C", 0.0, 0.6667, 0.4556], ["C", 0.0, 0.1667, 0.4556], ["Si", 0.1667, 0.5, 0.4201], ["Si", 0.3333, 0.8333, 0.4201], ["Si", 0.1667, 1.0, 0.4201], ["Si", 0.3333, 0.3333, 0.4201], ["Si", 0.5, 0.6667, 0.4201], ["Si", 0.5, 0.1667, 0.4201], ["Si", 0.6667, 0.5, 0.4201], ["Si", 0.8333, 0.8333, 0.4201], ["Si", 0.6667, 1.0, 0.4201], ["Si", 0.8333, 0.3333, 0.4201], ["Si", 0.0, 0.6667, 0.4201], ["Si", 0.0, 0.1667, 0.4201], ["C", 0.1667, 0.6667, 0.4082], ["C", 0.3333, 0.0, 0.4082], ["C", 0.1667, 0.1667, 0.4082], ["C", 0.3333, 0.5, 0.4082], ["C", 0.5, 0.8333, 0.4082], ["C", 0.5, 0.3333, 0.4082], ["C", 0.6667, 0.6667, 0.4082], ["C", 0.8333, 0.0, 0.4082], ["C", 0.6667, 0.1667, 0.4082], ["C", 0.8333, 0.5, 0.4082], ["C", 0.0, 0.8333, 0.4082], ["C", 0.0, 0.3333, 0.4082], ["Si", 0.1667, 0.6667, 0.3728], ["Si", 0.3333, 0.0, 0.3728], ["Si", 0.1667, 0.1667, 0.3728], ["Si", 0.3333, 0.5, 0.3728], ["Si", 0.5, 0.8333, 0.3728], ["Si", 0.5, 0.3333, 0.3728], ["Si", 0.6667, 0.6667, 0.3728], ["Si", 0.8333, 0.0, 0.3728], ["Si", 0.6667, 0.1667, 0.3728], ["Si", 0.8333, 0.5, 0.3728], ["Si", 0.0, 0.8333, 0.3728], ["Si", 0.0, 0.3333, 0.3728], ["C", 1.0, 0.5, 0.3611], ["C", 0.1667, 0.8333, 0.3611], ["C", 0.0, 0.0, 0.3611], ["C", 0.1667, 0.3333, 0.3611], ["C", 0.3333, 0.6667, 0.3611], ["C", 0.3333, 0.1667, 0.3611], ["C", 0.5, 0.5, 0.3611], ["C", 0.6667, 0.8333, 0.3611], ["C", 0.5, 1.0, 0.3611], ["C", 0.6667, 0.3333, 0.3611], ["C", 0.8333, 0.6667, 0.3611], ["C", 0.8333, 0.1667, 0.3611], ["Si", 1.0, 0.5, 0.3255], ["Si", 0.1667, 0.8333, 0.3255], ["Si", 0.0, 0.0, 0.3255], ["Si", 0.1667, 0.3333, 0.3255], ["Si", 0.3333, 0.6667, 0.3255], ["Si", 0.3333, 0.1667, 0.3255], ["Si", 0.5, 0.5, 0.3255], ["Si", 0.6667, 0.8333, 0.3255], ["Si", 0.5, 1.0, 0.3255], ["Si", 0.6667, 0.3333, 0.3255], ["Si", 0.8333, 0.6667, 0.3255], ["Si", 0.8333, 0.1667, 0.3255], ["C", 0.1667, 0.6667, 0.3137], ["C", 0.3333, 0.0, 0.3137], ["C", 0.1667, 0.1667, 0.3137], ["C", 0.3333, 0.5, 0.3137], ["C", 0.5, 0.8333, 0.3137], ["C", 0.5, 0.3333, 0.3137], ["C", 0.6667, 0.6667, 0.3137], ["C", 0.8333, 0.0, 0.3137], ["C", 0.6667, 0.1667, 0.3137], ["C", 0.8333, 0.5, 0.3137], ["C", 0.0, 0.8333, 0.3137], ["C", 0.0, 0.3333, 0.3137], ["H", 0.1667, 0.6667, 0.2936], ["H", 0.3333, 0.0, 0.2936], ["H", 0.1667, 0.1667, 0.2936], ["H", 0.3333, 0.5, 0.2936], ["H", 0.5, 0.8333, 0.2936], ["H", 0.5, 0.3333, 0.2936], ["H", 0.6667, 0.6667, 0.2936], ["H", 0.8333, 0.0, 0.2936], ["H", 0.6667, 0.1667, 0.2936], ["H", 0.8333, 0.5, 0.2936], ["H", 0.0, 0.8333, 0.2936], ["H", 0.0, 0.3333, 0.2936], ["Si", 0.9995, 0.5022, 0.0085], ["Si", 0.161, 0.8315, 0.9989], ["Si", 0.9978, 0.9983, 0.9987], ["Si", 0.1697, 0.3345, 0.008], ["Si", 0.3161, 0.6539, 0.9989], ["Si", 0.3344, 0.1702, 0.9972], ["Si", 0.5009, 0.5029, 0.9981], ["Si", 0.662, 0.8326, 0.9982], ["Si", 0.4939, 0.995, 0.9962], ["Si", 0.6685, 0.3313, 0.9971], ["Si", 0.8305, 0.6687, 0.9988], ["Si", 0.8356, 0.1652, 0.9992], ["C", 0.1642, 0.669, 0.0135], ["C", 0.3304, 0.0007, 0.01], ["C", 0.1659, 0.1655, 0.0116], ["C", 0.3348, 0.5006, 0.0127], ["C", 0.4899, 0.8263, 0.0099], ["C", 0.5021, 0.3347, 0.01], ["C", 0.6647, 0.6671, 0.0114], ["C", 0.8319, 0.9989, 0.0114], ["C", 0.6658, 0.1638, 0.0101], ["C", 0.8307, 0.4991, 0.0115], ["C", 0.9974, 0.8333, 0.0117], ["C", 0.0008, 0.3344, 0.0129], ["Si", 0.1677, 0.669, 0.0485], ["Si", 0.3336, 0.0008, 0.046], ["Si", 0.167, 0.1653, 0.0477], ["Si", 0.3355, 0.5014, 0.0481], ["Si", 0.4983, 0.8325, 0.046], ["Si", 0.5007, 0.333, 0.0461], ["Si", 0.6666, 0.6673, 0.0466], ["Si", 0.8319, 0.9985, 0.0467], ["Si", 0.665, 0.1648, 0.0461], ["Si", 0.8316, 0.5, 0.0478], ["Si", 0.9991, 0.8337, 0.0468], ["Si", 0.9994, 0.3326, 0.049], ["C", 0.1667, 0.5, 0.059], ["C", 0.3333, 0.8333, 0.059], ["C", 0.1667, 1.0, 0.059], ["C", 0.3333, 0.3333, 0.059], ["C", 0.5, 0.6667, 0.059], ["C", 0.5, 0.1667, 0.059], ["C", 0.6667, 0.5, 0.059], ["C", 0.8333, 0.8333, 0.059], ["C", 0.6667, 1.0, 0.059], ["C", 0.8333, 0.3333, 0.059], ["C", 0.0, 0.6667, 0.059], ["C", 0.0, 0.1667, 0.059], ["Si", 0.1667, 0.5, 0.0946], ["Si", 0.3333, 0.8333, 0.0946], ["Si", 0.1667, 1.0, 0.0946], ["Si", 0.3333, 0.3333, 0.0946], ["Si", 0.5, 0.6667, 0.0946], ["Si", 0.5, 0.1667, 0.0946], ["Si", 0.6667, 0.5, 0.0946], ["Si", 0.8333, 0.8333, 0.0946], ["Si", 0.6667, 1.0, 0.0946], ["Si", 0.8333, 0.3333, 0.0946], ["Si", 0.0, 0.6667, 0.0946], ["Si", 0.0, 0.1667, 0.0946], ["C", 0.1667, 0.6667, 0.1064], ["C", 0.3333, 0.0, 0.1064], ["C", 0.1667, 0.1667, 0.1064], ["C", 0.3333, 0.5, 0.1064], ["C", 0.5, 0.8333, 0.1064], ["C", 0.5, 0.3333, 0.1064], ["C", 0.6667, 0.6667, 0.1064], ["C", 0.8333, 0.0, 0.1064], ["C", 0.6667, 0.1667, 0.1064], ["C", 0.8333, 0.5, 0.1064], ["C", 0.0, 0.8333, 0.1064], ["C", 0.0, 0.3333, 0.1064], ["Si", 0.1667, 0.6667, 0.1419], ["Si", 0.3333, 0.0, 0.1419], ["Si", 0.1667, 0.1667, 0.1419], ["Si", 0.3333, 0.5, 0.1419], ["Si", 0.5, 0.8333, 0.1419], ["Si", 0.5, 0.3333, 0.1419], ["Si", 0.6667, 0.6667, 0.1419], ["Si", 0.8333, 0.0, 0.1419], ["Si", 0.6667, 0.1667, 0.1419], ["Si", 0.8333, 0.5, 0.1419], ["Si", 0.0, 0.8333, 0.1419], ["Si", 0.0, 0.3333, 0.1419], ["C", 1.0, 0.5, 0.1536], ["C", 0.1667, 0.8333, 0.1536], ["C", 0.0, 0.0, 0.1536], ["C", 0.1667, 0.3333, 0.1536], ["C", 0.3333, 0.6667, 0.1536], ["C", 0.3333, 0.1667, 0.1536], ["C", 0.5, 0.5, 0.1536], ["C", 0.6667, 0.8333, 0.1536], ["C", 0.5, 1.0, 0.1536], ["C", 0.6667, 0.3333, 0.1536], ["C", 0.8333, 0.6667, 0.1536], ["C", 0.8333, 0.1667, 0.1536], ["Si", 1.0, 0.5, 0.1891], ["Si", 0.1667, 0.8333, 0.1891], ["Si", 0.0, 0.0, 0.1891], ["Si", 0.1667, 0.3333, 0.1891], ["Si", 0.3333, 0.6667, 0.1891], ["Si", 0.3333, 0.1667, 0.1891], ["Si", 0.5, 0.5, 0.1891], ["Si", 0.6667, 0.8333, 0.1891], ["Si", 0.5, 1.0, 0.1891], ["Si", 0.6667, 0.3333, 0.1891], ["Si", 0.8333, 0.6667, 0.1891], ["Si", 0.8333, 0.1667, 0.1891], ["C", 0.1667, 0.6667, 0.201], ["C", 0.3333, 0.0, 0.201], ["C", 0.1667, 0.1667, 0.201], ["C", 0.3333, 0.5, 0.201], ["C", 0.5, 0.8333, 0.201], ["C", 0.5, 0.3333, 0.201], ["C", 0.6667, 0.6667, 0.201], ["C", 0.8333, 0.0, 0.201], ["C", 0.6667, 0.1667, 0.201], ["C", 0.8333, 0.5, 0.201], ["C", 0.0, 0.8333, 0.201], ["C", 0.0, 0.3333, 0.201], ["H", 0.1667, 0.6667, 0.2211], ["H", 0.3333, 0.0, 0.2211], ["H", 0.1667, 0.1667, 0.2211], ["H", 0.3333, 0.5, 0.2211], ["H", 0.5, 0.8333, 0.2211], ["H", 0.5, 0.3333, 0.2211], ["H", 0.6667, 0.6667, 0.2211], ["H", 0.8333, 0.0, 0.2211], ["H", 0.6667, 0.1667, 0.2211], ["H", 0.8333, 0.5, 0.2211], ["H", 0.0, 0.8333, 0.2211], ["H", 0.0, 0.3333, 0.2211], ["Ba", 0.1431, 0.6451, 0.752], ["Ba", 0.1204, 0.7133, 0.5768], ["O", 0.7623, 0.6685, 0.8535], ["O", 0.8843, 0.0668, 0.8553], ["O", 0.5133, 0.4812, 0.5462], ["Ba", 0.3897, 0.8064, 0.6356], ["O", 0.6425, 0.0173, 0.7273], ["O", 0.6085, 0.2285, 0.9043], ["O", 0.208, 0.9005, 0.5443], ["Sr", 0.5317, 0.616, 0.8746], ["Ba", 0.7427, 0.8496, 0.8229], ["Ba", 0.0744, 0.9413, 0.7704], ["O", 0.4847, 0.5112, 0.9683], ["O", 0.3806, 0.6699, 0.7703], ["Sr", 0.9112, 0.8737, 0.8827], ["Ba", 0.6735, 0.6536, 0.6366], ["O", 0.9609, 0.3466, 0.9174], ["Ba", 0.8059, 0.0837, 0.637], ["Sr", 0.0916, 0.2483, 0.9464], ["O", 0.5058, 0.4368, 0.6079], ["O", 0.8139, 0.7777, 0.7784], ["O", 0.3292, 0.6995, 0.5463], ["O", 0.8296, 0.6597, 0.9689], ["Ba", 0.2678, 0.159, 0.5696], ["O", 0.961, 0.5259, 0.7145], ["Ba", 0.2101, 0.9719, 0.9341], ["O", 0.2349, 0.3882, 0.7145], ["O", 0.4377, 0.6239, 0.666], ["O", 0.1881, 0.5522, 0.6095], ["O", 0.2861, 0.1776, 0.6702], ["O", 0.6912, 0.3445, 0.967], ["Ba", 0.7669, 0.5508, 0.7466], ["O", 0.1464, 0.8022, 0.9693], ["Ba", 0.385, 0.4582, 0.7508], ["O", 0.337, 0.0003, 0.6054], ["Ba", 0.5707, 0.0204, 0.571], ["O", 0.0794, 0.1376, 0.6064], ["O", 0.179, 0.7755, 0.6688], ["O", 0.7655, 0.2935, 0.6073], ["Sr", 0.6285, 0.8512, 0.6927], ["Sr", 0.0818, 0.2781, 0.8867], ["Ba", 0.5299, 0.2305, 0.6326], ["O", 0.8782, 0.1935, 0.9701], ["O", 0.9644, 0.7239, 0.9148], ["Sr", 0.0761, 0.1677, 0.6904], ["O", 0.0572, 0.0802, 0.9127], ["Ba", 0.9588, 0.7379, 0.6923], ["O", 0.6639, 0.8378, 0.9681], ["Ba", 0.446, 0.6867, 0.9383], ["O", 0.9889, 0.4953, 0.5474], ["O", 0.2538, 0.5995, 0.9709], ["O", 0.8, 0.3913, 0.7814], ["O", 0.6276, 0.8683, 0.6068], ["Ba", 0.8482, 0.8739, 0.5782], ["Ba", 0.8331, 0.4548, 0.8863], ["Ba", 0.2494, 0.376, 0.6329], ["O", 0.6016, 0.6492, 0.7248], ["Sr", 0.4845, 0.4382, 0.6921], ["O", 0.1916, 0.3407, 0.547], ["O", 0.6149, 0.2733, 0.5452], ["Ba", 0.3773, 0.8018, 0.81], ["Ba", 0.435, 0.6057, 0.577], ["O", 0.0173, 0.3253, 0.6651], ["O", 0.5787, 0.0359, 0.6651], ["Sr", 0.6352, 0.837, 0.7576], ["O", 0.6467, 0.8285, 0.5465], ["Ba", 0.7564, 0.2871, 0.6963], ["O", 0.3507, 0.4513, 0.906], ["Ba", 0.5989, 0.1561, 0.7616], ["Ba", 0.9447, 0.5057, 0.6349], ["O", 0.324, 0.1811, 0.967], ["O", 0.1273, 0.7704, 0.7915], ["Ba", 0.3595, 0.0158, 0.6968], ["O", 0.7027, 0.4668, 0.6664], ["Sr", 0.1809, 0.5427, 0.6885], ["O", 0.9105, 0.4144, 0.8446], ["O", 0.81, 0.1488, 0.5459], ["Ba", 0.8852, 0.5929, 0.8159], ["Ba", 0.9939, 0.3063, 0.5779], ["O", 0.6363, 0.9957, 0.7954], ["O", 0.4917, 0.9952, 0.966], ["Ba", 0.8747, 0.2366, 0.8145], ["Sr", 0.9733, 0.5733, 0.9478], ["O", 0.8662, 0.9317, 0.672], ["O", 0.5114, 0.7876, 0.8485], ["Sr", 0.7016, 0.1639, 0.9403], ["O", 0.1356, 0.8708, 0.7301], ["O", 0.8437, 0.6745, 0.5476], ["O", 0.9112, 0.7049, 0.6109], ["Ba", 0.119, 0.9553, 0.6331], ["Ba", 0.6479, 0.0081, 0.8772], ["Sr", 0.8376, 0.838, 0.9402], ["O", 0.019, 0.0238, 0.5456], ["O", 0.5563, 0.3133, 0.7266], ["O", 0.6725, 0.8188, 0.9031], ["Sr", 0.7032, 0.4629, 0.5751], ["Ba", 0.5013, 0.3578, 0.9329], ["O", 0.0141, 0.0103, 0.9687]]}, "structure_after_r2scan": {"lattice_angstrom": [[9.228, 5.328, 0.0], [-9.228, 5.328, 0.0], [0.0, 0.0, 53.249]], "sites_fractional": [["Si", 0.9954, 0.4974, 0.5173], ["Si", 0.17, 0.8421, 0.5156], ["Si", 0.001, 0.0011, 0.5157], ["Si", 0.1741, 0.3393, 0.5168], ["Si", 0.3292, 0.6709, 0.5166], ["Si", 0.3353, 0.17, 0.5061], ["Si", 0.5042, 0.5006, 0.5162], ["Si", 0.6669, 0.8318, 0.5163], ["Si", 0.5034, 0.0009, 0.5062], ["Si", 0.6571, 0.321, 0.516], ["Si", 0.8352, 0.667, 0.517], ["Si", 0.8337, 0.1621, 0.5161], ["C", 0.1631, 0.6686, 0.5042], ["C", 0.3364, 0.0024, 0.501], ["C", 0.1675, 0.1688, 0.5028], ["C", 0.3375, 0.5057, 0.5042], ["C", 0.4995, 0.8321, 0.5029], ["C", 0.5016, 0.335, 0.5019], ["C", 0.6689, 0.6672, 0.5038], ["C", 0.8333, 0.998, 0.5034], ["C", 0.6705, 0.1666, 0.5019], ["C", 0.8275, 0.4946, 0.5047], ["C", 0.0012, 0.8347, 0.5035], ["C", 0.002, 0.3328, 0.5046], ["Si", 0.1643, 0.6657, 0.4685], ["Si", 0.3328, 0.9992, 0.4654], ["Si", 0.1658, 0.1674, 0.4668], ["Si", 0.3337, 0.5016, 0.4685], ["Si", 0.5002, 0.832, 0.4669], ["Si", 0.5013, 0.3353, 0.4665], ["Si", 0.6676, 0.6673, 0.4684], ["Si", 0.8334, 0.9988, 0.4681], ["Si", 0.6689, 0.1677, 0.4665], ["Si", 0.8321, 0.499, 0.4687], ["Si", 0.9988, 0.8321, 0.4682], ["Si", 0.0009, 0.3336, 0.4687], ["C", 0.1667, 0.5, 0.4556], ["C", 0.3333, 0.8333, 0.4556], ["C", 0.1667, 1.0, 0.4556], ["C", 0.3333, 0.3333, 0.4556], ["C", 0.5, 0.6667, 0.4556], ["C", 0.5, 0.1667, 0.4556], ["C", 0.6667, 0.5, 0.4556], ["C", 0.8333, 0.8333, 0.4556], ["C", 0.6667, 1.0, 0.4556], ["C", 0.8333, 0.3333, 0.4556], ["C", 0.0, 0.6667, 0.4556], ["C", 0.0, 0.1667, 0.4556], ["Si", 0.1667, 0.5, 0.4201], ["Si", 0.3333, 0.8333, 0.4201], ["Si", 0.1667, 1.0, 0.4201], ["Si", 0.3333, 0.3333, 0.4201], ["Si", 0.5, 0.6667, 0.4201], ["Si", 0.5, 0.1667, 0.4201], ["Si", 0.6667, 0.5, 0.4201], ["Si", 0.8333, 0.8333, 0.4201], ["Si", 0.6667, 1.0, 0.4201], ["Si", 0.8333, 0.3333, 0.4201], ["Si", 0.0, 0.6667, 0.4201], ["Si", 0.0, 0.1667, 0.4201], ["C", 0.1667, 0.6667, 0.4082], ["C", 0.3333, 0.0, 0.4082], ["C", 0.1667, 0.1667, 0.4082], ["C", 0.3333, 0.5, 0.4082], ["C", 0.5, 0.8333, 0.4082], ["C", 0.5, 0.3333, 0.4082], ["C", 0.6667, 0.6667, 0.4082], ["C", 0.8333, 0.0, 0.4082], ["C", 0.6667, 0.1667, 0.4082], ["C", 0.8333, 0.5, 0.4082], ["C", 0.0, 0.8333, 0.4082], ["C", 0.0, 0.3333, 0.4082], ["Si", 0.1667, 0.6667, 0.3728], ["Si", 0.3333, 0.0, 0.3728], ["Si", 0.1667, 0.1667, 0.3728], ["Si", 0.3333, 0.5, 0.3728], ["Si", 0.5, 0.8333, 0.3728], ["Si", 0.5, 0.3333, 0.3728], ["Si", 0.6667, 0.6667, 0.3728], ["Si", 0.8333, 0.0, 0.3728], ["Si", 0.6667, 0.1667, 0.3728], ["Si", 0.8333, 0.5, 0.3728], ["Si", 0.0, 0.8333, 0.3728], ["Si", 0.0, 0.3333, 0.3728], ["C", 1.0, 0.5, 0.3611], ["C", 0.1667, 0.8333, 0.3611], ["C", 0.0, 0.0, 0.3611], ["C", 0.1667, 0.3333, 0.3611], ["C", 0.3333, 0.6667, 0.3611], ["C", 0.3333, 0.1667, 0.3611], ["C", 0.5, 0.5, 0.3611], ["C", 0.6667, 0.8333, 0.3611], ["C", 0.5, 1.0, 0.3611], ["C", 0.6667, 0.3333, 0.3611], ["C", 0.8333, 0.6667, 0.3611], ["C", 0.8333, 0.1667, 0.3611], ["Si", 1.0, 0.5, 0.3255], ["Si", 0.1667, 0.8333, 0.3255], ["Si", 0.0, 0.0, 0.3255], ["Si", 0.1667, 0.3333, 0.3255], ["Si", 0.3333, 0.6667, 0.3255], ["Si", 0.3333, 0.1667, 0.3255], ["Si", 0.5, 0.5, 0.3255], ["Si", 0.6667, 0.8333, 0.3255], ["Si", 0.5, 1.0, 0.3255], ["Si", 0.6667, 0.3333, 0.3255], ["Si", 0.8333, 0.6667, 0.3255], ["Si", 0.8333, 0.1667, 0.3255], ["C", 0.1667, 0.6667, 0.3137], ["C", 0.3333, 0.0, 0.3137], ["C", 0.1667, 0.1667, 0.3137], ["C", 0.3333, 0.5, 0.3137], ["C", 0.5, 0.8333, 0.3137], ["C", 0.5, 0.3333, 0.3137], ["C", 0.6667, 0.6667, 0.3137], ["C", 0.8333, 0.0, 0.3137], ["C", 0.6667, 0.1667, 0.3137], ["C", 0.8333, 0.5, 0.3137], ["C", 0.0, 0.8333, 0.3137], ["C", 0.0, 0.3333, 0.3137], ["H", 0.1667, 0.6667, 0.2936], ["H", 0.3333, 0.0, 0.2936], ["H", 0.1667, 0.1667, 0.2936], ["H", 0.3333, 0.5, 0.2936], ["H", 0.5, 0.8333, 0.2936], ["H", 0.5, 0.3333, 0.2936], ["H", 0.6667, 0.6667, 0.2936], ["H", 0.8333, 0.0, 0.2936], ["H", 0.6667, 0.1667, 0.2936], ["H", 0.8333, 0.5, 0.2936], ["H", 0.0, 0.8333, 0.2936], ["H", 0.0, 0.3333, 0.2936], ["Si", 0.9999, 0.5016, 0.0086], ["Si", 0.1621, 0.8321, 0.9994], ["Si", 0.9977, 0.9974, 0.9991], ["Si", 0.1699, 0.3348, 0.0085], ["Si", 0.3173, 0.6541, 0.9988], ["Si", 0.3346, 0.1706, 0.9976], ["Si", 0.5013, 0.5024, 0.9979], ["Si", 0.6641, 0.8328, 0.9981], ["Si", 0.4942, 0.9951, 0.9964], ["Si", 0.6679, 0.3305, 0.9974], ["Si", 0.8317, 0.6665, 0.9989], ["Si", 0.8369, 0.1655, 0.9996], ["C", 0.1651, 0.6686, 0.0134], ["C", 0.3315, 0.0012, 0.0102], ["C", 0.1659, 0.1656, 0.0117], ["C", 0.3356, 0.5007, 0.0125], ["C", 0.4918, 0.8268, 0.0096], ["C", 0.5023, 0.3348, 0.0101], ["C", 0.666, 0.6669, 0.0111], ["C", 0.8322, 0.9986, 0.0115], ["C", 0.666, 0.1632, 0.01], ["C", 0.8307, 0.4976, 0.0117], ["C", 0.9976, 0.8324, 0.0117], ["C", 0.0008, 0.334, 0.0134], ["Si", 0.1675, 0.6687, 0.0484], ["Si", 0.3336, 0.0008, 0.046], ["Si", 0.1669, 0.1654, 0.0478], ["Si", 0.3356, 0.5012, 0.048], ["Si", 0.4983, 0.8322, 0.0458], ["Si", 0.5009, 0.333, 0.046], ["Si", 0.6667, 0.6671, 0.0464], ["Si", 0.8317, 0.9982, 0.0467], ["Si", 0.6649, 0.1644, 0.046], ["Si", 0.8318, 0.4999, 0.0478], ["Si", 0.9988, 0.8334, 0.0468], ["Si", 0.9991, 0.3324, 0.0493], ["C", 0.1667, 0.5, 0.059], ["C", 0.3333, 0.8333, 0.059], ["C", 0.1667, 1.0, 0.059], ["C", 0.3333, 0.3333, 0.059], ["C", 0.5, 0.6667, 0.059], ["C", 0.5, 0.1667, 0.059], ["C", 0.6667, 0.5, 0.059], ["C", 0.8333, 0.8333, 0.059], ["C", 0.6667, 1.0, 0.059], ["C", 0.8333, 0.3333, 0.059], ["C", 0.0, 0.6667, 0.059], ["C", 0.0, 0.1667, 0.059], ["Si", 0.1667, 0.5, 0.0946], ["Si", 0.3333, 0.8333, 0.0946], ["Si", 0.1667, 1.0, 0.0946], ["Si", 0.3333, 0.3333, 0.0946], ["Si", 0.5, 0.6667, 0.0946], ["Si", 0.5, 0.1667, 0.0946], ["Si", 0.6667, 0.5, 0.0946], ["Si", 0.8333, 0.8333, 0.0946], ["Si", 0.6667, 1.0, 0.0946], ["Si", 0.8333, 0.3333, 0.0946], ["Si", 0.0, 0.6667, 0.0946], ["Si", 0.0, 0.1667, 0.0946], ["C", 0.1667, 0.6667, 0.1064], ["C", 0.3333, 0.0, 0.1064], ["C", 0.1667, 0.1667, 0.1064], ["C", 0.3333, 0.5, 0.1064], ["C", 0.5, 0.8333, 0.1064], ["C", 0.5, 0.3333, 0.1064], ["C", 0.6667, 0.6667, 0.1064], ["C", 0.8333, 0.0, 0.1064], ["C", 0.6667, 0.1667, 0.1064], ["C", 0.8333, 0.5, 0.1064], ["C", 0.0, 0.8333, 0.1064], ["C", 0.0, 0.3333, 0.1064], ["Si", 0.1667, 0.6667, 0.1419], ["Si", 0.3333, 0.0, 0.1419], ["Si", 0.1667, 0.1667, 0.1419], ["Si", 0.3333, 0.5, 0.1419], ["Si", 0.5, 0.8333, 0.1419], ["Si", 0.5, 0.3333, 0.1419], ["Si", 0.6667, 0.6667, 0.1419], ["Si", 0.8333, 0.0, 0.1419], ["Si", 0.6667, 0.1667, 0.1419], ["Si", 0.8333, 0.5, 0.1419], ["Si", 0.0, 0.8333, 0.1419], ["Si", 0.0, 0.3333, 0.1419], ["C", 1.0, 0.5, 0.1536], ["C", 0.1667, 0.8333, 0.1536], ["C", 0.0, 0.0, 0.1536], ["C", 0.1667, 0.3333, 0.1536], ["C", 0.3333, 0.6667, 0.1536], ["C", 0.3333, 0.1667, 0.1536], ["C", 0.5, 0.5, 0.1536], ["C", 0.6667, 0.8333, 0.1536], ["C", 0.5, 1.0, 0.1536], ["C", 0.6667, 0.3333, 0.1536], ["C", 0.8333, 0.6667, 0.1536], ["C", 0.8333, 0.1667, 0.1536], ["Si", 1.0, 0.5, 0.1891], ["Si", 0.1667, 0.8333, 0.1891], ["Si", 0.0, 0.0, 0.1891], ["Si", 0.1667, 0.3333, 0.1891], ["Si", 0.3333, 0.6667, 0.1891], ["Si", 0.3333, 0.1667, 0.1891], ["Si", 0.5, 0.5, 0.1891], ["Si", 0.6667, 0.8333, 0.1891], ["Si", 0.5, 1.0, 0.1891], ["Si", 0.6667, 0.3333, 0.1891], ["Si", 0.8333, 0.6667, 0.1891], ["Si", 0.8333, 0.1667, 0.1891], ["C", 0.1667, 0.6667, 0.201], ["C", 0.3333, 0.0, 0.201], ["C", 0.1667, 0.1667, 0.201], ["C", 0.3333, 0.5, 0.201], ["C", 0.5, 0.8333, 0.201], ["C", 0.5, 0.3333, 0.201], ["C", 0.6667, 0.6667, 0.201], ["C", 0.8333, 0.0, 0.201], ["C", 0.6667, 0.1667, 0.201], ["C", 0.8333, 0.5, 0.201], ["C", 0.0, 0.8333, 0.201], ["C", 0.0, 0.3333, 0.201], ["H", 0.1667, 0.6667, 0.2211], ["H", 0.3333, 0.0, 0.2211], ["H", 0.1667, 0.1667, 0.2211], ["H", 0.3333, 0.5, 0.2211], ["H", 0.5, 0.8333, 0.2211], ["H", 0.5, 0.3333, 0.2211], ["H", 0.6667, 0.6667, 0.2211], ["H", 0.8333, 0.0, 0.2211], ["H", 0.6667, 0.1667, 0.2211], ["H", 0.8333, 0.5, 0.2211], ["H", 0.0, 0.8333, 0.2211], ["H", 0.0, 0.3333, 0.2211], ["Ba", 0.1493, 0.6311, 0.7564], ["Ba", 0.1308, 0.7103, 0.577], ["O", 0.8106, 0.706, 0.8539], ["O", 0.9395, 0.0991, 0.855], ["O", 0.5154, 0.4793, 0.5459], ["Ba", 0.4031, 0.8001, 0.6365], ["O", 0.708, 0.0323, 0.7269], ["O", 0.6351, 0.2388, 0.9048], ["O", 0.2095, 0.8978, 0.5443], ["Sr", 0.5798, 0.6544, 0.8746], ["Ba", 0.7913, 0.8816, 0.8229], ["Ba", 0.1075, 0.9545, 0.7695], ["O", 0.485, 0.5113, 0.9681], ["O", 0.4092, 0.678, 0.7713], ["Sr", 0.956, 0.9056, 0.8839], ["Ba", 0.6878, 0.6473, 0.6373], ["O", 0.9986, 0.3696, 0.9177], ["Ba", 0.8205, 0.0793, 0.6369], ["Sr", 0.1032, 0.2473, 0.9486], ["O", 0.5183, 0.4336, 0.6079], ["O", 0.8472, 0.7849, 0.7786], ["O", 0.3327, 0.6959, 0.5465], ["O", 0.8336, 0.6527, 0.969], ["Ba", 0.2703, 0.156, 0.569], ["O", 0.9819, 0.5202, 0.7151], ["Ba", 0.2353, 0.9761, 0.9351], ["O", 0.2567, 0.3808, 0.7155], ["O", 0.4534, 0.6145, 0.6663], ["O", 0.2006, 0.5473, 0.6096], ["O", 0.3005, 0.1719, 0.6706], ["O", 0.6878, 0.34, 0.9673], ["Ba", 0.7967, 0.567, 0.7464], ["O", 0.1509, 0.805, 0.9697], ["Ba", 0.4127, 0.4639, 0.7514], ["O", 0.3484, 0.9921, 0.6053], ["Ba", 0.5713, 0.0094, 0.571], ["O", 0.0905, 0.1336, 0.6062], ["O", 0.2014, 0.775, 0.6697], ["O", 0.778, 0.2899, 0.6079], ["Sr", 0.6532, 0.8504, 0.6929], ["Sr", 0.138, 0.3143, 0.8885], ["Ba", 0.5417, 0.2251, 0.6325], ["O", 0.8844, 0.1982, 0.9706], ["O", 0.9914, 0.7371, 0.9155], ["Sr", 0.0895, 0.1618, 0.6912], ["O", 0.1133, 0.1124, 0.9129], ["Ba", 0.9768, 0.7296, 0.6922], ["O", 0.6699, 0.8401, 0.968], ["Ba", 0.4551, 0.6936, 0.9384], ["O", 0.9882, 0.4933, 0.5476], ["O", 0.2583, 0.6023, 0.9704], ["O", 0.8975, 0.436, 0.781], ["O", 0.6377, 0.8661, 0.6067], ["Ba", 0.8531, 0.8686, 0.578], ["Ba", 0.8641, 0.4713, 0.8882], ["Ba", 0.2636, 0.3722, 0.6335], ["O", 0.625, 0.6535, 0.7252], ["Sr", 0.5028, 0.4321, 0.6929], ["O", 0.1947, 0.3391, 0.5467], ["O", 0.6122, 0.2695, 0.545], ["Ba", 0.424, 0.8348, 0.8094], ["Ba", 0.4415, 0.6021, 0.577], ["O", 0.0315, 0.3225, 0.6661], ["O", 0.5935, 0.0295, 0.6659], ["Sr", 0.6666, 0.8427, 0.758], ["O", 0.6496, 0.8272, 0.5465], ["Ba", 0.7786, 0.2826, 0.6954], ["O", 0.3939, 0.4844, 0.904], ["Ba", 0.693, 0.1943, 0.7599], ["Ba", 0.9603, 0.5022, 0.6351], ["O", 0.3244, 0.1837, 0.9674], ["O", 0.1705, 0.802, 0.7935], ["Ba", 0.3699, 0.0071, 0.6968], ["O", 0.7169, 0.4593, 0.6664], ["Sr", 0.1994, 0.5369, 0.6904], ["O", 0.9345, 0.4296, 0.8459], ["O", 0.81, 0.1478, 0.5459], ["Ba", 0.9318, 0.623, 0.8177], ["Ba", 0.9978, 0.3015, 0.5774], ["O", 0.6859, 0.0221, 0.7942], ["O", 0.4897, 0.9943, 0.966], ["Ba", 0.9302, 0.2669, 0.8167], ["Sr", 0.9955, 0.5783, 0.9485], ["O", 0.8857, 0.9279, 0.671], ["O", 0.5626, 0.8261, 0.848], ["Sr", 0.7026, 0.1596, 0.9419], ["O", 0.1408, 0.8614, 0.7303], ["O", 0.8444, 0.6729, 0.5474], ["O", 0.9271, 0.7043, 0.6115], ["Ba", 0.1304, 0.9524, 0.6336], ["Ba", 0.7008, 0.0483, 0.8775], ["Sr", 0.8479, 0.8324, 0.9412], ["O", 0.0193, 0.0233, 0.5455], ["O", 0.586, 0.323, 0.73], ["O", 0.7143, 0.8531, 0.9035], ["Sr", 0.711, 0.459, 0.5745], ["Ba", 0.5078, 0.359, 0.9331], ["O", 0.0148, 0.0093, 0.969]]}, "definitions": "The barrier for holes is the channel's valence edge less the insulator's, and that for electrons is the insulator's conduction edge less the channel's. By our own rule, the glass's valence edge passes over one filled level for every 20 anions, which in oxides usually puts it 0.2 to 0.7 eV under the highest, and with nitrogen can put it further. Its conduction edge passes over up to as many empty levels that are spread over fewer than ten atoms.", "run_times": ["r²SCAN and HSE06 on the channel's crystal (8 atoms): 8 s on 16 vCPUs (Intel Xeon).", "melt, quench and vibrations of the glass with PET-MAD, 6 runs (92 atoms): 1,122 to 1,205 s each on 4 vCPUs (AMD EPYC, Intel Xeon).", "r²SCAN relaxation of the glass in the DFT code, 6 runs (92 atoms): 292 to 1,151 s each on 16 vCPUs (AMD EPYC, Intel Xeon).", "levels of the glass in the DFT code, once with HSE06 and twice with dielectric-dependent PBE0, 6 runs (92 atoms): 361 to 1,125 s each on 16 vCPUs (AMD EPYC, Intel Xeon).", "melt and quench of the insulator on the channel with PET-MAD, 10 runs (266 atoms): 1,106 to 1,861 s each on 16 vCPUs (AMD EPYC).", "r²SCAN relaxation of the stack in the DFT code, 10 runs (362 atoms): 361 to 1,003 s each on 16 vCPUs (Intel Xeon)."]}